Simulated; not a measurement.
{"formula": "Y2Zn3Al", "space_group": "Cm", "property": "optical response and colour of a metal", "method": {"name": "r²SCAN", "program": "dft", "known_error": "In our tests on 21 metals, its reflectance near 633 nm missed the measured one by 4 percentage points in the median, but by 19 to 28 in copper, TiN and AuAl₂, and in an earlier test by 38 in VN."}, "notes": ["The spectrum is that of independent particles, without local fields or spin–orbit coupling. The free electrons' damping isn't calculated, but taken as 0.1 eV. The transitions between bands are smeared by 0.1 eV, and their lifetimes, which would smooth peaks and dips, are left out.", "A reflectance is a flat surface's at normal incidence, and the colour is that of its mirror reflection in daylight. They and ε are means over polarisations. The film is free-standing and has that mean ε, and the sunlight is AM1.5G. The sphere is far smaller than the wavelength, and a value for a range is a mean over photon energy.", "The lowest plasmon is taken as the first energy at which ε₁ rises through zero with an ε₂ under 2, or under 5 if that zero is sharp. The strongest peak of energy loss can lie far higher. Over 8 eV ε₁ often grazes zero, so the plasmon can be many eV wide, and another zero could have counted. Its energy hasn't been tested against measurement."], "caution": "The crystal's structure or ground state is in some doubt; see the notes after the results.", "values": {"unscreened_plasma_energy_of_free_electrons_eV": 3.43, "least_unscreened_plasma_energy_over_polarisations_eV": 3.16, "polarisation_of_plasmon_and_onset": "in the direction in which the crystal conducts best", "lowest_plasmon_eV": 13.33, "interband_onset_eV": null, "reflectance_percent": {"450 nm": 44, "550 nm": 49, "633 nm": 54, "650 nm": 55}, "permittivity_at_633_nm": {"ε1": -4.5, "ε2": 15}, "interband_ε2": {"0.5 eV": 67, "0.75 eV": 44, "1 eV": 35, "1.25 eV": 27, "1.5 eV": 25, "2 eV": 14, "3 eV": 12, "5 eV": 7.8}, "plasmonic_quality_−ε1/ε2_at_633_nm": 0.31, "colour_CIELAB": {"L*": 76, "a*": 3, "b*": 6, "C*": 6}, "sunlight_absorbed_by_an_opaque_piece_percent": 43, "daylight_through_a_10_nm_film_percent": 34, "width_of_hyperbolic_range_eV": 0.0, "absorption_of_a_small_sphere_in_water_um2_per_um3": {"400 to 700 nm": 19, "700 to 1350 nm": 5.9}, "mean_interband_ε2_from_800_to_2500_nm": 36}, "structure": {"cell": {"a": 10.335, "b": 4.452, "c": 7.17, "beta": 133.23}, "sites": [["Y", "2a", 0, 0, 0], ["Y", "2a", 0.0679, 0, 0.5726], ["Zn", "2a", 0.3689, 0, 0.5714], ["Zn", "2a", 0.699, 0, 0.998], ["Zn", "2a", 0.7019, 0, 0.4033], ["Al", "2a", 0.3723, 0, 0.1721]], "relaxed_in": "r²SCAN", "starting_structure": "a guess, made by putting other elements into another crystal's structure, and relaxing or resizing it with learned potentials"}, "ground_state": {"method": "r²SCAN", "program": "dft", "energy_above_hull_meV_per_atom": 0, "magnetic_order": "none"}, "notes_on_the_results": {"notes": ["The free electrons' plasma energy is 3.43 eV (3.8 along b, 3.3 at 28° from a and 3.2 at 15° from c). The plasmon is given for light polarised in the direction in which the crystal conducts best. That polarisation's ε₁ first rises through zero at 1.94 eV, but with an ε₂ of 9.9 that is too damped to count as a plasmon. The lowest zero that is sharp, or has little loss, is the plasmon at 13.33 eV.", "For light polarised in the direction in which the crystal conducts best, the ε₂ of the transitions between bands is already over 1 at 0.3 eV, the lowest energy that is looked at, so no onset is given. A clear window, in which it stays under 1 just above the plasmon, is looked for only where the plasmon lies under 5 eV.", "At 633 nm, by axis, ε is −9.5 + 16i along c, −4.3 + 18i perpendicular to the bc plane and 0.25 + 9.7i along b. Depending on the polarisation, the reflectance runs from 41 to 64%, a contrast of 23 points.", "The absorption of a small sphere of it in water has no strong, clear peak between 0.5 and 5 eV, but rises to 70 μm² per μm³ by 5 eV. The sphere's plasmon needs ε₁ near −3.5 and a small ε₂.", "From 1.95 eV to 3.93 eV, ε₁ is negative for one polarisation and positive for another, and that is the widest of several such stretches. But to count as hyperbolic it has to be larger in size than ε₂ in both, and no such range is 0.05 eV wide. Within that stretch it comes nearest at 2.20 eV, where ε is −6.0 + 11i at 4° from c and 3.9 + 10i along b.", "The remaining notes are on the crystal's structure and ground state.", "Learned potentials relaxed some other structures of this formula and put them higher, and DFT didn't calculate them, so one may still be lower."]}, "run_times": {"this_property": ["r²SCAN single point with independent-particle optics (6 atoms, 500 k-points, 46 empty bands, k·p interpolation between the k-points): 83 min on 4 vCPUs (AMD EPYC)."]}}